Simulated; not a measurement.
{"material": "amorphous SiO₂/largely crystalline HfO₂ with an oxide layer of V, at 3.6×10¹⁴ cations/cm²", "family": "thinner and thicker dipole layers between amorphous silica and largely crystalline hafnia", "design": {"dopant": "V", "codopant": null, "share": 50, "cations": 4}, "added_cations_1e14_per_cm2": {"V": 3.63}, "method": "Learned potentials made this structure. NEP89 quenched the two films, and PET-MAD relaxed them, and then, with every mass set to 25 u, melted the middle of the stack at 5000 K, held it at 3200 K for 4.5 ps, cooled it to 1400 K in 9 ps and then to 100 K, and relaxed it. r²SCAN at 500 eV (PAW, Γ point, dipole correction) then relaxed it for up to 12 steps, towards 0.12 eV/Å. Atoms tagged 0 stayed where the potentials put them, and those tagged 2 moved as one body. The undoped stacks' and crystalline oxides' values were calculated beforehand in the DFT code, with the same PAW files. A threshold shift is the vacuum step of a blank, which is the same stack with a layer of HfO₂, less this stack's. The blank's layer has as many cations as this one. What HSE06 adds to the blank is taken from a blank with eight. No cell was tested for whether bonds still join the silica to the hafnia.", "check_against_measurements": "At this dose the method failed its check. With La, Al and Y, mean shifts from the blank were 0.165 V off, where predicting no shift gives 0.166, though the three came out in the measured order. From the stack with no layer, which wasn't the check's zero, they were 0.05 V off. The measured values were interpolated or scaled from other doses, and the other elements and quantities are unchecked at this one. No measured shift was compared for V.", "limits": "There is no silicon channel, gate metal or fixed charge, and the layer was put at the interface by hand. The potentials have no explicit long-range electrostatics. PET-MAD's energies favour large dipoles more than r²SCAN's do, so it probably exaggerates differences between layers. The slab's free faces can set its gap. The melt's height is fixed by an assumed volume for each oxide, which the added thickness mostly repeats.", "note": "This is one small glass. Its step scatters from glass to glass by 0.6 to 1.2 V, depending on the layer, so only the mean of many is a prediction. A state's shares are as the DFT code divides it among the atoms, and another division would give other shares.", "zero_of_the_shifts": "The blank only adds HfO₂ to HfO₂, which should shift nothing, yet its vacuum step lies 0.21 ± 0.05 V from that of the stack with no layer, for an unknown cause. So the zero of these shifts is unsure by about that much, and those from the blank were mostly more negative than the measured ones. This layer's mean shift is negative from the blank and positive from the stack with no layer, so the calculation doesn't show which way it moves a threshold.", "threshold_shift_of_all_cells_V": {"mean": -0.183, "standard_error": 0.064, "cells": 127, "mean_from_the_stack_with_no_layer": 0.032}, "r2SCAN": {"vacuum_step_hafnia_less_silica_eV": -1.96, "slab_gap_eV": 2.268, "highest_filled_state_shares": {"O": 0.95, "Si": 0.0, "Hf": 0.04, "V": 0.0}, "lowest_empty_state_shares": {"O": 0.26, "Si": 0.01, "Hf": 0.01, "V": 0.72}, "threshold_shift_V": 0.586, "largest_force_left_eV_per_angstrom": 0.049, "dopants": {"V": {"effective_coordination_number": 3.66, "oxygen_bond_angstrom": 1.727, "share_of_its_oxygens_on_Si": 0.07, "share_of_its_oxygens_on_Hf": 0.6}}, "Si_O_Si_bridges": 47, "oxygens_on_one_Si": 2, "O_O_bonds": 0}, "structure_from_the_learned_potentials": {"cell_angstrom": [10.5, 10.5, 28.0], "elements": "O O O O Si O Si O O O O O Si O O Si Si Si O Si Si O O O Si O Si O O Si O O O Si O O O O O Si Si O O Si O O O O O Si Si O O O O O O Si Si O Si O O O Si Si O O Si O O Si O Hf Hf O O O O O O O O O O O O Hf O O Hf Hf O O O Hf Hf O O Hf O Hf Hf O Hf Hf Hf Hf O O Hf O Hf O O O O O O O O O O Hf O O O O Hf Hf Hf Hf O O O O Hf O Hf O O Hf O O O O O O V V O V V O O O O O", "tags": "01001111001000010100011011110001001000001110110010001011111100011010110121211222221112211222122211121112112111222212111121112122211212222221211111111111111111", "positions_angstrom": [[7.958, 3.794, 7.523], [6.132, 8.407, 9.869], [5.118, 6.359, 5.223], [9.864, 5.05, 5.972], [2.83, 9.854, 9.39], [0.843, 2.997, 9.722], [3.481, 4.085, 10.811], [5.714, 1.798, 14.674], [9.252, 0.925, 7.674], [0.346, 1.408, 5.541], [4.943, 4.029, 11.469], [6.62, 9.999, 7.537], [1.799, 3.466, 8.485], [5.679, 4.941, 7.312], [5.818, 0.955, 5.364], [1.221, 8.369, 11.397], [1.825, 1.175, 6.219], [5.891, 8.406, 11.484], [1.164, 7.209, 6.43], [4.845, 2.131, 5.914], [5.746, 4.946, 5.679], [6.512, 3.546, 9.56], [6.726, 2.124, 11.739], [1.703, 10.051, 6.224], [1.593, 1.972, 10.758], [4.472, 7.755, 11.908], [8.033, 6.257, 11.876], [7.428, 4.75, 11.717], [5.318, 7.782, 7.552], [0.31, 5.913, 7.004], [3.46, 8.271, 5.878], [2.682, 2.881, 11.543], [8.858, 8.914, 8.703], [5.643, 9.071, 8.486], [2.538, 9.079, 10.768], [2.117, 8.838, 8.303], [7.311, 4.863, 5.214], [4.976, 3.59, 5.162], [1.847, 2.175, 7.507], [2.095, 8.552, 6.704], [9.516, 7.507, 9.327], [0.239, 9.361, 12.21], [7.543, 0.501, 9.81], [9.296, 1.217, 6.045], [5.353, 7.959, 15.34], [3.243, 3.848, 9.196], [4.357, 10.012, 8.804], [9.771, 6.56, 8.029], [8.625, 6.68, 10.41], [6.4, 3.652, 7.996], [5.002, 7.804, 5.952], [8.697, 2.614, 5.469], [0.391, 7.743, 10.157], [8.28, 0.032, 5.495], [10.087, 0.207, 10.028], [8.595, 0.364, 12.209], [3.025, 5.595, 11.156], [8.872, 0.021, 8.97], [7.201, 0.617, 11.413], [8.944, 6.189, 13.211], [6.719, 10.214, 5.9], [3.318, 1.574, 5.641], [5.481, 2.404, 7.425], [0.619, 1.445, 11.937], [10.096, 0.226, 11.658], [8.514, 4.124, 6.026], [2.334, 0.852, 9.806], [6.064, 8.851, 5.275], [6.452, 3.608, 11.156], [6.958, 7.432, 12.188], [1.253, 4.799, 7.736], [3.31, 6.701, 12.308], [6.314, 2.424, 21.014], [8.766, 9.384, 18.706], [7.779, 2.422, 22.406], [2.418, 0.652, 19.036], [10.256, 4.019, 19.124], [1.061, 5.925, 21.017], [1.061, 9.429, 21.014], [1.064, 2.428, 21.023], [9.037, 9.438, 20.816], [3.825, 7.678, 22.773], [4.726, 9.557, 17.16], [10.13, 9.567, 17.212], [2.425, 7.532, 18.587], [6.631, 4.17, 22.836], [3.788, 9.439, 20.817], [0.958, 0.668, 17.645], [2.056, 2.326, 17.171], [3.823, 4.176, 22.783], [5.201, 7.673, 21.307], [7.784, 5.922, 22.405], [7.77, 4.268, 18.607], [1.386, 7.677, 22.826], [9.039, 2.426, 20.824], [5.195, 0.675, 21.306], [6.188, 0.608, 17.585], [3.679, 5.998, 13.728], [10.175, 0.696, 19.208], [10.445, 0.678, 21.308], [10.462, 5.911, 17.352], [6.268, 7.623, 17.284], [3.447, 9.365, 18.747], [6.636, 7.673, 22.832], [3.715, 5.889, 18.774], [9.245, 6.066, 15.165], [7.784, 9.426, 22.402], [3.602, 2.527, 18.657], [9.979, 2.308, 17.158], [2.404, 4.364, 18.581], [2.533, 5.925, 22.402], [6.311, 9.424, 21.017], [2.532, 2.426, 22.411], [9.071, 4.177, 22.78], [7.626, 0.718, 18.983], [1.38, 0.675, 22.835], [4.817, 4.154, 19.235], [2.329, 4.878, 15.927], [10.187, 7.784, 19.08], [7.28, 9.413, 17.18], [9.07, 0.674, 22.781], [7.468, 2.103, 16.793], [4.93, 0.669, 19.174], [8.851, 5.945, 18.66], [6.628, 0.675, 22.832], [10.463, 7.513, 15.373], [3.822, 0.678, 22.779], [1.383, 4.179, 22.838], [10.448, 7.678, 21.304], [8.665, 2.523, 18.77], [0.841, 7.883, 17.129], [10.447, 4.174, 21.312], [7.645, 7.578, 18.885], [9.038, 5.928, 20.82], [9.076, 7.679, 22.773], [3.791, 5.922, 20.82], [2.532, 9.429, 22.401], [3.788, 2.43, 20.825], [5.196, 4.171, 21.311], [7.834, 6.44, 16.602], [6.312, 5.921, 21.021], [0.832, 4.005, 17.309], [4.98, 7.707, 19.096], [6.12, 9.984, 11.876], [9.223, 1.695, 14.521], [7.512, 3.816, 15.023], [2.745, 7.37, 15.819], [10.071, 4.185, 15.495], [8.855, 2.788, 15.578], [3.869, 8.783, 15.623], [4.703, 6.101, 17.02], [3.674, 5.692, 15.453], [5.944, 3.01, 15.657], [2.152, 9.578, 17.034], [4.821, 4.275, 15.264], [4.967, 2.289, 17.153], [3.511, 9.72, 14.409], [1.851, 7.375, 12.493]]}, "structure_after_r2SCAN": {"cell_angstrom": [10.5, 10.5, 28.0], "elements": "O O O O Si O Si O O O O O Si O O Si Si Si O Si Si O O O Si O Si O O Si O O O Si O O O O O Si Si O O Si O O O O O Si Si O O O O O O Si Si O Si O O O Si Si O O Si O O Si O Hf Hf O O O O O O O O O O O O Hf O O Hf Hf O O O Hf Hf O O Hf O Hf Hf O Hf Hf Hf Hf O O Hf O Hf O O O O O O O O O O Hf O O O O Hf Hf Hf Hf O O O O Hf O Hf O O Hf O O O O O O V V O V V O O O O O", "tags": "01001111001000010100011011110001001000001110110010001011111100011010110121211222221112211222122211121112112111222212111121112122211212222221211111111111111111", "positions_angstrom": [[7.958, 3.794, 7.523], [6.208, 8.451, 9.85], [5.118, 6.359, 5.223], [9.864, 5.05, 5.972], [2.825, 9.872, 9.38], [0.841, 2.997, 9.717], [3.511, 4.093, 10.772], [6.082, 1.946, 14.455], [9.252, 0.925, 7.674], [0.346, 1.408, 5.541], [4.951, 3.986, 11.466], [6.62, 9.999, 7.537], [1.799, 3.466, 8.485], [5.679, 4.941, 7.312], [5.818, 0.955, 5.364], [1.216, 8.357, 11.387], [1.825, 1.175, 6.219], [5.949, 8.468, 11.455], [1.164, 7.209, 6.43], [4.845, 2.131, 5.914], [5.746, 4.946, 5.679], [6.528, 3.589, 9.56], [6.822, 2.173, 11.727], [1.703, 10.051, 6.224], [1.615, 1.989, 10.753], [4.491, 7.863, 11.783], [8.044, 6.298, 11.833], [7.414, 4.801, 11.747], [5.318, 7.782, 7.552], [0.31, 5.913, 7.004], [3.46, 8.271, 5.878], [2.656, 2.952, 11.541], [8.858, 8.914, 8.703], [5.643, 9.071, 8.486], [2.499, 9.114, 10.758], [2.117, 8.838, 8.303], [7.311, 4.863, 5.214], [4.976, 3.59, 5.162], [1.847, 2.175, 7.507], [2.095, 8.552, 6.704], [9.505, 7.51, 9.312], [0.256, 9.341, 12.234], [7.59, 0.535, 9.806], [9.296, 1.217, 6.045], [5.711, 8.127, 15.114], [3.258, 3.814, 9.172], [4.357, 10.012, 8.804], [9.771, 6.56, 8.029], [8.569, 6.691, 10.347], [6.4, 3.652, 7.996], [5.002, 7.804, 5.952], [8.697, 2.614, 5.469], [0.368, 7.722, 10.17], [8.28, 0.032, 5.495], [10.128, 0.172, 10.024], [8.639, 0.361, 12.202], [3.122, 5.645, 11.013], [8.898, 0.02, 8.97], [7.258, 0.659, 11.404], [9.087, 6.279, 13.068], [6.719, 10.214, 5.9], [3.318, 1.574, 5.641], [5.481, 2.404, 7.425], [0.661, 1.426, 11.927], [10.137, 0.209, 11.655], [8.514, 4.124, 6.026], [2.371, 0.884, 9.799], [6.064, 8.851, 5.275], [6.478, 3.64, 11.152], [6.978, 7.47, 12.185], [1.253, 4.799, 7.736], [3.387, 6.751, 12.159], [6.694, 2.546, 20.773], [9.145, 9.505, 18.466], [8.158, 2.544, 22.166], [2.795, 0.76, 18.796], [10.639, 4.125, 18.891], [1.44, 6.046, 20.777], [1.441, 9.551, 20.773], [1.443, 2.55, 20.783], [9.416, 9.56, 20.576], [4.204, 7.8, 22.532], [5.097, 9.709, 16.92], [10.518, 9.684, 16.977], [2.803, 7.649, 18.342], [7.011, 4.292, 22.595], [4.168, 9.561, 20.577], [1.351, 0.783, 17.408], [2.433, 2.452, 16.959], [4.203, 4.298, 22.543], [5.58, 7.795, 21.067], [8.163, 6.043, 22.165], [8.163, 4.386, 18.366], [1.766, 7.799, 22.585], [9.419, 2.547, 20.584], [5.574, 0.797, 21.065], [6.567, 0.73, 17.36], [3.914, 6.032, 13.522], [10.562, 0.824, 18.963], [10.825, 0.799, 21.068], [10.831, 6.03, 17.122], [6.634, 7.751, 17.055], [3.828, 9.486, 18.51], [7.016, 7.794, 22.591], [4.082, 6.01, 18.538], [9.593, 6.169, 14.966], [8.163, 9.548, 22.162], [3.978, 2.663, 18.427], [10.353, 2.419, 16.905], [2.774, 4.487, 18.362], [2.913, 6.046, 22.162], [6.69, 9.546, 20.777], [2.911, 2.548, 22.171], [9.45, 4.298, 22.539], [8.011, 0.84, 18.748], [1.759, 0.796, 22.594], [5.196, 4.279, 18.99], [2.682, 4.996, 15.749], [10.561, 7.902, 18.841], [7.651, 9.535, 16.957], [9.45, 0.796, 22.54], [7.844, 2.227, 16.56], [5.313, 0.781, 18.941], [9.222, 6.078, 18.431], [7.008, 0.797, 22.591], [10.827, 7.611, 15.131], [4.201, 0.799, 22.539], [1.762, 4.3, 22.597], [10.828, 7.799, 21.064], [9.052, 2.638, 18.535], [1.218, 7.997, 16.864], [10.827, 4.296, 21.071], [8.016, 7.704, 18.665], [9.418, 6.049, 20.58], [9.455, 7.8, 22.533], [4.17, 6.044, 20.579], [2.912, 9.551, 22.161], [4.168, 2.551, 20.585], [5.575, 4.293, 21.07], [8.204, 6.573, 16.397], [6.692, 6.042, 20.78], [1.198, 4.118, 17.084], [5.36, 7.836, 18.863], [6.168, 10.035, 11.862], [9.541, 1.832, 14.28], [7.869, 3.972, 14.844], [3.114, 7.492, 15.576], [10.439, 4.295, 15.26], [9.214, 2.917, 15.36], [4.219, 8.934, 15.396], [5.071, 6.25, 16.79], [4.011, 5.804, 15.238], [6.312, 3.148, 15.448], [2.552, 9.69, 16.777], [5.179, 4.411, 15.064], [5.347, 2.41, 16.933], [3.873, 9.857, 14.166], [1.907, 7.341, 12.435]]}, "run_times": ["melt and quench of 2 cells with the learned potential PET-MAD, 64 runs (158 atoms): 4,164 to 5,514 s each on 4 vCPUs (AMD EPYC).", "r²SCAN relaxation, 128 runs (158 atoms): 107 to 878 s each on 16 vCPUs (AMD EPYC, Intel Xeon).", "HSE06 single point, 4 runs (158 atoms): 490 to 1,251 s each on 16 vCPUs (AMD EPYC, Intel Xeon)."]}